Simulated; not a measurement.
{"formula": "BaO2", "space_group": "Pnma", "property": "electric field gradients and quadrupole couplings", "method": {"name": "r²SCAN", "program": "dft", "known_error": "In our tests on 74 crystals, 83 quadrupole couplings of various elements lay typically 10% from the measured ones, and within 25% four times in five, though small ones can be far off."}, "notes": ["The gradients are for atoms at rest. Vzz is the tensor's principal value of largest size. A coupling is the size of eQVzz/h, for the isotope's tabulated quadrupole moment Q (Stone, IAEA, INDC(NDS)-0833, 2021). A site's number counts its element's sites in the structure's order.", "The remaining notes are on the crystal's structure and ground state.", "The gap in r²SCAN is typically 20 to 30% too narrow, by our tests."], "caution": "Some of these results are doubtful; see the notes after them.", "structure": {"cell": {"a": 8.6, "b": 5.367, "c": 4.332}, "sites": [["Ba", "4c", 0.1238, 0.25, 0.1607], ["O", "4c", 0.3124, 0.25, 0.6013], ["O", "4c", 0.4293, 0.25, 0.8481]], "relaxed_in": "r²SCAN", "starting_structure": "a guess, made by putting other elements into another crystal's structure, and relaxing or resizing it with learned potentials"}, "values": {"sites": {"Ba": {"Vzz_1e21_V_per_m2": -2.51, "asymmetry": 0.97, "isotope": "137Ba", "quadrupole_coupling_size_MHz": 14.3, "highest_NQR_line_MHz": 8.21}, "O1": {"Vzz_1e21_V_per_m2": 27.6, "asymmetry": 0.01, "Vzz_axis": "towards a neighbouring O", "isotope": "17O", "quadrupole_coupling_size_MHz": 17.1, "highest_NQR_line_MHz": 5.13}, "O2": {"Vzz_1e21_V_per_m2": 29.9, "asymmetry": 0.01, "Vzz_axis": "towards a neighbouring O", "isotope": "17O", "quadrupole_coupling_size_MHz": 18.5, "highest_NQR_line_MHz": 5.55}}}, "ground_state": {"method": "r²SCAN", "program": "dft", "energy_above_hull_meV_per_atom": 23, "magnetic_order": "none"}, "notes_on_the_results": {"notes": ["By Löwdin's projections, O1's p orbital along the axis of Vzz holds 1.07 electrons, and the two across it 1.79 each on average; O2's p orbital along the axis of Vzz holds 1.04 electrons, and the two across it 1.81 each on average. These counts move charge from anions to cations, so they compare only between sites with like neighbours, and to about 0.03 electron. In our tests such counts followed large changes of a gradient, but not always those of about 10%.", "Where the asymmetry is near 1, Vzz's sign and axis say little.", "The remaining notes are on the crystal's structure and ground state.", "The crystal lies 23 meV per atom above another structure of this formula, a measured one (COD 9013413) in space group I4/mmm."]}, "run_times": {"this_property": ["r²SCAN single point with electric field gradients (12 atoms, 180 k-points): 10 s on 4 vCPUs (AMD EPYC).", "r²SCAN single point (12 atoms, 180 k-points): 14 s on 4 vCPUs (AMD EPYC).", "Together these used 96 vCPU-seconds."]}}